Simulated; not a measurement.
{"formula": "Li2Ag2MgF6", "space_group": "C2/m", "property": "spin–orbit splittings at the band edges", "method": {"name": "r²SCAN with spin–orbit coupling", "program": "dft", "known_error": "In our tests on 11 semiconductors with no atom heavier than tellurium, r²SCAN's split-off energies were typically 5% under the measured ones (in Carrier and Wei, arXiv:cond-mat/0403409), while its gaps are usually too narrow, and its spin splittings have had only one test against measurement (Sakano et al., arXiv:1205.3005)."}, "notes": ["The bands, and so the gap, were made self-consistent with spin–orbit coupling, with no atom moved.", "The crystal has an inversion, which with time reversal keeps every level twofold, so no band's spins are split.", "Coordinates of k are in the reciprocal axes of the conventional cell.", "The remaining notes are on the crystal's structure and ground state.", "r²SCAN puts Cu's and Ag's filled d levels too high, so such a compound's gap is typically 1 to 2 eV too narrow, and can close."], "structure": {"cell": {"a": 5.143, "b": 8.777, "c": 6.088, "beta": 109.1}, "sites": [["Li", "4g", 0, 0.3353, 0], ["Ag", "4h", 0, 0.174, 0.5], ["Mg", "2a", 0, 0, 0], ["F", "4i", 0.2524, 0, 0.8163], ["F", "8j", 0.2289, 0.1664, 0.1853]], "relaxed_in": "r²SCAN", "starting_structure": "a calculated one from the Alexandria database"}, "values": {"r²SCAN_gap_without_the_coupling_eV": 2.67, "r²SCAN_gap_with_the_coupling_eV": 2.59, "valence_top_at": "zone-boundary point k = (0, 1, 0)", "conduction_bottom_at": "Γ", "valence_spin_splitting_meV": 0, "valence_spin_splitting_coefficient_α_eV_Å": 0, "conduction_spin_splitting_meV": 0, "conduction_spin_splitting_coefficient_α_eV_Å": 0}, "ground_state": {"method": "r²SCAN", "program": "dft", "energy_above_hull_meV_per_atom": 41, "magnetic_order": "none"}, "notes_on_the_results": {"notes": ["Without the coupling, neither edge is a threefold level that lies clear of the other bands, so no split-off energy is given."]}, "run_times": {"this_property": ["r²SCAN+SOC single point with band energies (11 atoms, 84 k-points, with a search for the band edges over many further k-points): 14 s on 16 vCPUs (Intel Xeon)."]}}